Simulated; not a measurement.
{"formula": "Fr2ZrW3O12", "space_group": "C2", "property": "point defect", "of": {"defect": "interstitial W"}, "method": {"name": "r²SCAN supercell at one k-point, searched from several starting structures in PBEsol, corrected for its size, and set against HSE06's band edges", "program": "VASP 6.6.1, with our DFT code for the band edges and the permittivity, and pydefect 0.10.1 for the correction", "known_error": "This sort of defect wasn't checked systematically, but donors' levels deeper than 0.1 eV were 0.4 eV from measured ones on average, and anion vacancies' 0.6 eV; formation energies were 0.5 eV off for Schottky and Frenkel pairs, nearly all in halides, and a like calculation of neutral oxygen vacancies was 0.8 eV off."}, "notes": ["Charges from +6 to −2 were calculated, in a supercell of 72 atoms whose images lie 10.5 Å apart. There, at one mean-value k-point, away from Γ, VASP relaxed 33 defect structures with PBEsol, and then, with r²SCAN, the best at each charge that the defect held. A relaxation stops, often at its first step in the second functional, once it is predicted to gain under 4 meV more in the first or 8 meV in the second, and that gain is counted. One that runs out of steps may have up to 50 meV left. The size correction (after Kumagai and Oba) uses a static permittivity of 19 to 26 by axis.", "The band edges are HSE06's, by our DFT code, 4.4 eV apart. Aligned by the mean electrostatic potential, HSE06's valence-band top lies 0.71 eV below r²SCAN's, and its conduction-band bottom 0.38 eV above r²SCAN's, whose gap is 3.29 eV with the supercell's settings. These values leave out spin–orbit coupling, which narrows the ground state's gap by 0.05 eV. Unless it is said below, a deep level stays put while those edges move, so its depth changes by that edge's shift.", "Each charge's spin was chosen at a k-point that splits degenerate levels, and in PBEsol unless another came close there, so a higher one may be the true one. Only its likeliest places were calculated, so a lower one may have been missed. Only the nearest neighbours are listed, so longer bonds may be left out.", "The remaining notes are on the crystal's structure and ground state.", "Nearly all the compounds of Fr from which the hull is built are copies of like elements' compounds, so a missing competing phase is likelier than usual.", "In a wide-gap oxide of Ti, V, Nb, Ta, Mo or W, the gap in r²SCAN is typically 0 to 15% below the measured edge of absorption, by our tests."], "caution": "Some of these results are doubtful; see the notes after them.", "values": {"stable_charges": null, "transition_levels": null}, "structure": {"cell": {"a": 12.809, "b": 7.478, "c": 7.409, "beta": 124.93}, "sites": [["Fr", "4c", 0.1274, 0, 0.3775], ["Zr", "2a", 0, 0.5262, 0], ["W", "2b", 0, 0.4798, 0.5], ["W", "4c", 0.247, 0.735, 0.9796], ["O", "4c", 0.0617, 0.5257, 0.3288], ["O", "4c", 0.1214, 0.3238, 0.689], ["O", "4c", 0.1275, 0.6922, 0.6924], ["O", "4c", 0.1316, 0.3288, 0.0577], ["O", "4c", 0.1354, 0.718, 0.0659], ["O", "4c", 0.1901, 0.0125, 0.9399]], "relaxed_in": "r²SCAN", "starting_structure": "a guess, made by putting other elements into another crystal's structure, with its cell estimated from like compounds, by learned potentials and a fit to DFT's volumes"}, "ground_state": {"method": "r²SCAN", "program": "our DFT code", "energy_above_hull_meV_per_atom": 0, "magnetic_order": "none"}, "notes_on_the_results": {"notes": ["The defect's levels aren't settled, since the perfect crystal itself may gain by the distortion that the defect sets off.", "What follows is what came out all the same, and none of it is settled. As the Fermi level rises through the gap, the defect's charge goes from +6 to +5, then +3, then +2, then +1, then 0. (+6/+5) lies 2.53 eV above the valence-band top and 1.85 eV below the conduction-band bottom. (+5/+3) lies 2.91 eV above the valence-band top and 1.47 eV below the conduction-band bottom. It takes more than one electron at once (negative U), and there the charge +4 lies 0.68 eV higher. (+3/+2) lies 3.29 eV above the valence-band top and 1.09 eV below the conduction-band bottom. (+2/+1) lies 3.98 eV above the valence-band top and 0.40 eV below the conduction-band bottom. (+1/0) isn't settled: at a charge of 0, a further electron may well be held like the one before it, but this method can't show by how much. It isn't known whether the defect can turn negative. At a charge of +1 the electron has a wide orbital made of the band's own states, so that electron's energy is counted from the conduction-band bottom, and moves with it from r²SCAN to HSE06.", "At a charge of +3, with one unpaired electron and 71% of the atoms' spin on one W, it has 5 O at 1.91 to 2.10 Å, and one Fr atom has moved 0.8 Å away from it. At a charge of +5, with one unpaired electron and 58% of the atoms' spin on two W, it has 5 O at 1.72 to 2.03 Å, and one O atom has moved 5.0 Å towards it. At a charge of +2, with two unpaired electrons and 73% of the atoms' spin on one W, it has 5 O at 1.96 to 2.29 Å, and one Fr atom has moved 0.8 Å away from it. At a charge of +6, it has 5 O at 1.72 to 2.01 Å, and one O atom has moved 4.7 Å off its site. At a charge of +1, with one unpaired electron and 54% of the atoms' spin on one W, it has 5 O at 1.98 to 2.34 Å, and one Fr atom has moved 0.9 Å away from it.", "At a charge of 0 it can rearrange, but the best such structure that was found misses being stable by 0.13 eV where it comes nearest: it has 3 O at 1.91 to 2.19 Å.", "Formation energy, not settled: −0.56 eV with the Fermi level in mid-gap (−13.72 eV at the valence-band top and 6.20 eV or less at the conduction-band bottom), under the conditions of growth that favour the defect most, with a chemical potential, counted from the element at 0 K, of 0.00 eV for W, in equilibrium with elemental W. Under the conditions that favour it least, it costs 6.55 eV more. Where the energy is below zero, the defect would form until it had moved the Fermi level.", "At a charge of +5 the defect can capture a hole from the valence-band top, which frees 2.53 eV. Its luminescence isn't settled, since its levels aren't, so these numbers are only for information. The atoms then move, by 15.1 amu^½ Å in mass-weighted distance, and give 0.60 eV to phonons, so the emission peaks at 1.93 eV. Of that relaxation, 0.57 eV is the correction for the cell's size, mostly for the ions' polarisation beyond it. The motion and its forces are only those within the cell. They relax too little within the cell for the phonons' energy to be told from noise, but by a classical estimate the band is 0.41 eV wide at half its height at 300 K. As it came, that energy is 264 meV, for a Huang–Rhys factor of 2.3, which is only for information. The two states' parabolas cross 1.6 eV up, which is the classical barrier to capture without light. Any error in HSE06's gap passes into these energies.", "Where W has a partly filled d or f shell, its levels are less sure, since r²SCAN misplaces such a shell. At a charge of +6 the correction for the cell's size is 1.3 eV. It takes the charge as a point, and hasn't been tested here at so high a charge, so what rests on that state is less sure than usual. Not every starting structure settled in the search for a distortion that traps an electron at a charge of +6, so a lower state at a charge of +5 may have been missed.", "These further numbers aren't settled. A state at a charge of −2 isn't counted, since some of the charge is in a band. If it is counted, then by r²SCAN's own states, at +6, +5, +4, +3, +2, +1, 0 and −2, (+1/−2) lies 0.02 eV below the conduction-band bottom, and (+1/0) lies 0.03 eV inside the conduction band. A carrier in a wide orbital is counted from its band edge there, and moves with it from r²SCAN to HSE06. The energy of so spread an electron depends on the cell. At its one k-point, the perfect crystal's lowest empty level lies 0.06 eV above the conduction-band bottom. At a charge of +5 the search for a trapped electron found one that is bound by 1.75 eV, but without the electron that structure relaxes in PBEsol to 0.11 eV below the counted one at +6. The distortion that traps the electron costs 1.20 eV, so that its light would peak at 1.43 eV."]}, "run_times": {"this_property": ["Our DFT code, r²SCAN single point (18 atoms, 3×3×3 k-mesh): 34 s on 4 vCPUs (Intel Xeon).", "Our DFT code, HSE06 single point with band energies (18 atoms, 16 k-points, bands at 2 k-points): 1.7 min on 16 vCPUs (Intel Xeon).", "Our DFT code, r²SCAN single point with band energies (18 atoms, 4×4×4 k-mesh, bands at 4 k-points): 93 s on 4 vCPUs (Intel Xeon).", "Our DFT code, r²SCAN DFPT Γ-point phonons, permittivity and Born charges with their ground state (18 atoms, 3×3×3 k-mesh, 4×4×4 k-mesh for the field's response in a reduced basis): 8.2 min on 16 vCPUs (AMD EPYC).", "pydefect, finite-size charge corrections, 48 runs: 1 to 4 s each on 4 vCPUs, summing to 1.7 min.", "Its runs, timed or not, include those on the perfect crystal, and any on an element, but not those behind its hull of competing phases."]}}